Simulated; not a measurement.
{"formula": "Cr3C2", "space_group": "R-3c", "property": "relaxed structure and formation energy", "method": {"name": "r²SCAN", "program": "dft", "known_error": "On magnetic metals in our tests, it missed measured formation enthalpies by 0.08 eV per atom and volumes by 2% on average. Its competing phases and elements may have used any of our builds. Put on one zero, their energies agreed within 0.13 meV per atom in nine of ten, but about one magnetic run in fifty ended in another state."}, "notes": ["A learned potential took the relaxation's first steps, and DFT finished it. No distortion of lower symmetry was looked for, except any that an order of spins or orbitals brings, so the crystal may be unstable against one.", "The hull is built from a list of measured and predicted phases of these elements, in the same method. Most of those were relaxed by a learned potential and then loosely by DFT, which in a few left the potential's cell as it was.", "In our tests the cohesive energies of 22 transition metals missed by 0.4 eV per atom on average, and a compound carries its elements' errors in proportion.", "The states at the Fermi level are averaged over about 0.1 eV.", "r²SCAN puts the magnetic metals Cr, Fe and Co too low in energy beside many of their compounds, so one that has been made can seem unstable, most of all where that element is among its competing phases. In our tests, the formation energies of CoSb, Co₂P, Zr₂Co, HfCo₂, FeGe, FeSi and Cr₃Si lay about 0.1 to 0.2 eV per atom above measured ones, but those of Pt's alloys with Cr or Fe (CrPt₃, FePt, FePt₃ and Fe₃Pt) lay about as far below.", "r²SCAN can give a metal moments that are too large, or that the real one lacks, and can choose the wrong order."], "caution": "Some of these results are doubtful; see the notes after them.", "values": {"formation_energy_eV_per_atom": 0.046, "energy_above_hull_meV_per_atom": 51, "cohesive_energy_eV_per_atom": 5.09, "band_gap_eV": 0.0, "states_at_fermi_level_per_eV_per_atom": 0.57, "unenhanced_sommerfeld_coefficient_mJ_per_K2_per_mol_of_atoms": 1.34, "density_g_per_cm3": 6.11, "volume_Å3_per_atom": 9.79, "magnetic_order": "antiferromagnetic", "kind_of_order_is_decided_in_this_method": true, "net_moment_μB_per_formula_unit": 0.0, "dimensions_of_bonding": 3, "is_polar": false, "nearest_neighbours_Å": {"Cr–C": 1.97}, "neighbours": {"Cr": "4 C (2 at 1.97 and 2 at 2.03 Å) and 12 Cr at 2.71 to 2.94 Å", "C": "6 Cr (3 at 1.97 and 3 at 2.03 Å)"}, "lowest_mixture_of_other_formulas": [{"formula": "Cr", "share_of_atoms": 0.6}, {"formula": "C", "share_of_atoms": 0.4}], "energy_above_that_mixture_meV_per_atom": 46}, "measured": ["Measured on Cr3C2 (Pnma): band gap 0 eV (metallic, no gap).", "Measured on Cr3C2 (Pnma): cohesive energy 5.59 eV per atom (from measured formation heat and elemental cohesive energies).", "Measured on Cr3C2 (Pnma): density 6.68 g/cm³ (288 to 298 K).", "Measured on Cr3C2 (orthorhombic, Pnma): density 6.7 g/cm³ (X-ray density).", "Measured on Cr3C2 (orthorhombic, Pnma): formation enthalpy -87.8 kJ/mol (298 K).", "Measured on Cr3C2 (Pnma): formation enthalpy -85.1 kJ/mol (298 K).", "Measured on Cr3C2 (Pnma): volume 8.98 Å³/atom (diffraction)."], "structure": {"cell": {"a": 4.958, "c": 13.79}, "sites": [["Cr", "18e", 0.3155, 0, 0.25], ["C", "12c", 0, 0, 0.156]], "relaxed_in": "r²SCAN", "before_relaxation": {"source": "a calculated one from the Alexandria database", "space_group": "R-3c", "cell": {"a": 4.89, "c": 13.738}, "sites": [["Cr", "18e", 0.3157, 0, 0.25], ["C", "12c", 0, 0, 0.1559]]}}, "notes_on_the_results": {"notes": ["Through its 4 C, Cr shares edges with 4 Cr, and corners with 12 Cr (Cr–C–Cr 91 to 171°).", "The formation energy is relative to antiferromagnetic bcc Cr and graphite.", "The crystal lies 51 meV per atom above another structure of this formula, a measured one (COD 9009906) in space group Pnma. That structure has a formation energy of −0.004 eV per atom and 8.9 Å³ per atom, and is listed with 20 atoms in its primitive cell. On its own mesh of k-points, that structure's gap is zero in r²SCAN.", "In its magnetic order, a distortion strains the crystal by up to 1.7% and shifts atoms by up to 0.02 Å, which is averaged out in the structure that is given."]}, "run_times": {"relaxation_and_ground_state": ["The learned potential PET-OMat, first guess at the structure, which DFT may not use (10 atoms): 9 s on 4 vCPUs (AMD EPYC).", "r²SCAN single point, 8 runs (10 atoms): from 9 s (448 k-points, light settings) to 24 s (448 k-points, spin-polarised, light settings) on 4 vCPUs (Intel Xeon), summing to 2.4 min.", "r²SCAN single point, 17 runs (spin-polarised): from 5 s (20 atoms, 256 k-points, light settings) to 1.7 min (20 atoms, 224 k-points, light settings) on 16 vCPUs, summing to 5.8 min.", "r²SCAN relaxation, 4 runs (spin-polarised): from 13 s (10 atoms, 432 k-points, 9 steps) to 67 s (20 atoms, 200 k-points, 8 steps) on 16 vCPUs, summing to 2.4 min.", "r²SCAN single point (10 atoms, 448 k-points, spin-polarised, light settings): 4.5 min on 4 vCPUs (Intel Xeon).", "r²SCAN single point (20 atoms, 224 k-points, spin-polarised, light settings): 6.3 min on 16 vCPUs (Intel Xeon).", "r²SCAN single point with band energies (20 atoms, 450 k-points, bands at 324 k-points, spin-polarised): 44 s on 16 vCPUs (Intel Xeon).", "Together these used 4.5 vCPU-hours."]}}